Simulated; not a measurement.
{"formula": "Sr2Zn3Ga4Ge", "space_group": "P-4m2", "property": "electric field gradients and quadrupole couplings", "method": {"name": "r²SCAN", "program": "dft", "known_error": "In our tests on 74 crystals, 83 quadrupole couplings of various elements lay typically 10% from the measured ones, and within 25% four times in five, though small ones can be far off."}, "notes": ["The gradients are for atoms at rest. Vzz is the tensor's principal value of largest size. A coupling is the size of eQVzz/h, for the isotope's tabulated quadrupole moment Q (Stone, IAEA, INDC(NDS)-0833, 2021). A site's number counts its element's sites in the structure's order."], "caution": "Some of these results are doubtful; see the notes after them.", "values": {"sites": {"Sr": {"Vzz_1e21_V_per_m2": -2.26, "asymmetry": 0.89, "isotope": "87Sr", "quadrupole_coupling_size_MHz": 16.7, "highest_NQR_line_MHz": 2.59}, "Zn1": {"Vzz_1e21_V_per_m2": -4.98, "asymmetry": 0.0, "isotope": "67Zn", "quadrupole_coupling_size_MHz": 14.7, "highest_NQR_line_MHz": 4.4}, "Zn2": {"Vzz_1e21_V_per_m2": -1.2, "asymmetry": 0.39, "isotope": "67Zn", "quadrupole_coupling_size_MHz": 3.53, "highest_NQR_line_MHz": 1.03}, "Ga1": {"Vzz_1e21_V_per_m2": -6.83, "asymmetry": 0.0, "Vzz_axis": "along c", "isotope": "69Ga", "quadrupole_coupling_size_MHz": 28.2, "highest_NQR_line_MHz": 14.1}, "Ga2": {"Vzz_1e21_V_per_m2": -7.07, "asymmetry": 0.0, "Vzz_axis": "along c", "isotope": "69Ga", "quadrupole_coupling_size_MHz": 29.2, "highest_NQR_line_MHz": 14.6}, "Ga3": {"Vzz_1e21_V_per_m2": 4.54, "asymmetry": 0.24, "Vzz_axis": "at right angles to c", "isotope": "69Ga", "quadrupole_coupling_size_MHz": 18.8, "highest_NQR_line_MHz": 9.47}, "Ge": {"Vzz_1e21_V_per_m2": -7.58, "asymmetry": 0.0, "isotope": "73Ge", "quadrupole_coupling_size_MHz": 35.9, "highest_NQR_line_MHz": 5.99}}}, "structure": {"cell": {"a": 4.331, "c": 10.878}, "sites": [["Sr", "2g", 0, 0.5, 0.2501], ["Zn", "1a", 0, 0, 0], ["Zn", "2g", 0, 0.5, 0.6323], ["Ga", "1c", 0.5, 0.5, 0.5], ["Ga", "1d", 0, 0, 0.5], ["Ga", "2g", 0, 0.5, 0.8638], ["Ge", "1b", 0.5, 0.5, 0]], "relaxed_in": "r²SCAN", "starting_structure": "a calculated one from the Alexandria database"}, "ground_state": {"method": "r²SCAN", "program": "dft", "energy_above_hull_meV_per_atom": 54, "magnetic_order": "none"}, "notes_on_the_results": {"notes": ["By Löwdin's projections, Ga1's p orbital along the axis of Vzz holds 1.03 electrons, and the two across it 0.76 each on average; Ga2's p orbital along the axis of Vzz holds 1.02 electrons, and the two across it 0.76 each on average; Ga3's p orbital along the axis of Vzz holds 0.69 electrons, and the two across it 0.95 each on average. These counts move charge from anions to cations, so they compare only between sites with like neighbours, and to about 0.03 electron. In our tests such counts followed large changes of a gradient, but not always those of about 10%.", "At Sr, Zn1, Zn2 and Ge, a coarser mesh of k-points may change the gradient by up to a quarter, or by 0.04 × 10²¹ V/m² where it is small.", "Where the asymmetry is near 1, Vzz's sign and axis say little."]}, "run_times": {"this_property": ["r²SCAN single point with electric field gradients, 2 runs (10 atoms): 17 s (968 k-points) and 31 s (1,960 k-points) on 16 vCPUs (AMD EPYC).", "r²SCAN single point (10 atoms, 432 k-points): 36 s on 4 vCPUs (AMD EPYC).", "Together these used 15 vCPU-minutes."]}}